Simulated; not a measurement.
{"material": "amorphous SiO₂/largely crystalline HfO₂ with an oxide layer of 50% Be and 50% Ti", "family": "dipole layers between amorphous silica and largely crystalline hafnia", "design": {"dopant": "Ti", "codopant": "Be", "share": 50}, "added_cations_1e14_per_cm2": {"Be": 3.63, "Ti": 3.63}, "method": "Learned potentials made this structure. NEP89 quenched the two films, and PET-MAD relaxed them, and then, with every mass set to 25 u, melted the middle of the stack at 5000 K, held it at 3200 K for 4.5 ps, cooled it to 1400 K in 9 ps and then to 100 K, and relaxed it. r²SCAN at 500 eV (PAW, Γ point, dipole correction) then relaxed it for up to 12 steps, towards 0.12 eV/Å. Atoms tagged 0 stayed where the potentials put them, and those tagged 2 moved as one body. The undoped stacks' and crystalline oxides' values were calculated beforehand in the DFT code, with the same PAW files. A threshold shift is the vacuum step of a blank, which is the same stack with a layer of HfO₂, less this stack's.", "check_against_measurements": "This method missed its check: for six elements, differences between mean shifts were 0.32 V off, where 0.25 was allowed and predicting no change gives 0.44. That supports a large change's direction, and not its size. The other quantities are unchecked. No measured shift was compared for Be. Measured with Ti alone, in other stacks: about +0.25 V for 1 nm of its oxide (Maeng et al., Applied Physics Letters 96, 082905, 2010).", "limits": "There is no silicon channel, gate metal or fixed charge, and the layer was put at the interface by hand. The potentials have no explicit long-range electrostatics. PET-MAD's energies favour large dipoles more than r²SCAN's do, so it probably exaggerates differences between layers. The slab's free faces can set its gap. The melt's height is fixed by an assumed volume for each oxide, which the added thickness mostly repeats.", "note": "This is one small glass. Its step scatters from glass to glass by 0.6 to 1.2 V, depending on the layer, so only the mean of many is a prediction. A state's shares are as the DFT code divides it among the atoms, and another division would give other shares.", "zero_of_the_shifts": "The blank only adds HfO₂ to HfO₂, which should shift nothing, yet its vacuum step lies 0.26 ± 0.05 V from that of the stack with no layer, for an unknown cause. So the zero of these shifts is unsure by about that much, and those from the blank were mostly more negative than the measured ones.", "threshold_shift_of_all_cells_V": {"mean": 0.081, "standard_error": 0.068, "cells": 128, "mean_from_the_stack_with_no_layer": 0.345}, "r2SCAN": {"vacuum_step_hafnia_less_silica_eV": 0.123, "slab_gap_eV": 2.714, "highest_filled_state_shares": {"O": 0.93, "Si": 0.0, "Hf": 0.06, "Ti": 0.01, "Be": 0.0}, "lowest_empty_state_shares": {"O": 0.2, "Si": 0.01, "Hf": 0.02, "Ti": 0.77, "Be": 0.0}, "threshold_shift_V": -0.577, "largest_force_left_eV_per_angstrom": 0.072, "dopants": {"Be": {"effective_coordination_number": 3.3, "oxygen_bond_angstrom": 1.597, "share_of_its_oxygens_on_Si": 0.31, "share_of_its_oxygens_on_Hf": 0.54}, "Ti": {"effective_coordination_number": 4.75, "oxygen_bond_angstrom": 1.906, "share_of_its_oxygens_on_Si": 0.33, "share_of_its_oxygens_on_Hf": 0.67}}, "Si_O_Si_bridges": 40, "oxygens_on_one_Si": 16, "O_O_bonds": 0}, "structure_from_the_learned_potentials": {"cell_angstrom": [10.5, 10.5, 29.0], "elements": "O O Si Si Si O O O Si O O Si O O Si O Si O Si Si O O O O O Si O Si O O O O Si O Si Si O O Si O O O O Si O O O O O O Si O O Si O O O O O O Si O Si O Si Si O O O Si Si O O O O O O O Hf O O Hf O Hf O Hf Hf O Hf O Hf Hf O O Hf O O O Hf O O O O O O Hf O O Hf O O Hf O O Hf O Hf O Hf O Hf Hf Hf O Hf O Hf O O O Hf O O O O O O O O O Hf O O Hf O O Ti Be Be Be O O O Ti O O O O Be Ti O O Ti O", "tags": "11100011100110011011101000011110000000100010011110101111001111101011100022111121112122111221121122212221122111211111211112212211121212112211111211111111111111111111", "positions_angstrom": [[5.715, 9.252, 10.92], [9.117, 0.468, 11.312], [0.917, 6.371, 11.245], [5.177, 0.056, 7.192], [10.236, 8.836, 7.578], [8.065, 0.122, 8.891], [6.477, 3.146, 15.887], [1.573, 10.151, 10.558], [8.243, 4.723, 12.762], [1.141, 4.42, 7.971], [4.697, 5.555, 6.011], [3.102, 1.164, 16.662], [9.527, 9.957, 13.773], [2.021, 5.082, 5.606], [1.091, 3.98, 6.405], [3.387, 8.308, 11.346], [5.89, 7.649, 14.492], [6.965, 6.523, 7.154], [8.983, 9.884, 10.072], [4.857, 5.056, 9.815], [1.438, 6.558, 9.733], [5.476, 10.496, 8.755], [7.844, 6.677, 9.518], [4.266, 1.364, 6.793], [8.49, 2.088, 7.162], [3.159, 6.142, 6.137], [2.283, 10.496, 5.821], [5.346, 0.227, 10.314], [1.599, 4.923, 11.741], [1.925, 2.428, 10.577], [5.069, 6.545, 10.46], [9.384, 10.019, 6.782], [2.674, 8.983, 6.335], [4.204, 9.258, 6.912], [2.622, 1.268, 6.805], [8.585, 3.684, 6.818], [8.774, 4.814, 7.999], [2.877, 6.382, 7.724], [2.341, 0.989, 10.006], [6.706, 0.15, 6.585], [2.934, 7.616, 5.453], [1.292, 8.655, 7.166], [1.07, 7.78, 12.016], [8.154, 0.487, 7.313], [1.854, 2.555, 6.226], [8.489, 8.598, 10.995], [3.194, 4.667, 9.674], [2.448, 7.184, 17.776], [5.078, 3.889, 10.883], [9.471, 7.399, 7.385], [6.008, 2.833, 11.677], [7.084, 4.106, 6.227], [7.761, 6.215, 12.214], [8.603, 0.42, 12.886], [6.262, 1.481, 10.808], [5.427, 7.641, 12.943], [10.009, 3.853, 5.972], [5.543, 4.683, 8.375], [2.08, 9.993, 13.026], [9.862, 6.18, 11.007], [8.474, 6.984, 10.965], [0.856, 4.67, 14.398], [2.023, 9.096, 11.718], [2.164, 1.002, 8.365], [4.935, 7.919, 11.42], [2.068, 5.464, 8.787], [2.708, 4.836, 16.59], [3.84, 0.716, 10.575], [7.373, 3.654, 11.915], [8.352, 6.4, 8.017], [6.032, 5.204, 6.901], [10.206, 9.215, 9.158], [9.411, 3.176, 21.902], [1.905, 10.037, 21.284], [2.006, 2.233, 17.271], [6.426, 0.486, 16.055], [5.419, 7.643, 18.062], [0.929, 9.544, 15.397], [3.348, 8.437, 21.732], [7.583, 5.535, 17.439], [6.081, 0.008, 18.575], [9.216, 9.701, 18.947], [9.99, 8.52, 23.547], [6.007, 3.495, 20.876], [1.936, 1.442, 23.208], [3.117, 1.4, 21.546], [6.583, 1.607, 14.397], [5.027, 5.475, 20.564], [10.326, 1.788, 17.438], [4.165, 3.219, 21.698], [8.722, 1.258, 21.698], [2.13, 9.964, 19.114], [0.346, 8.465, 19.142], [6.846, 4.593, 22.443], [6.107, 10.062, 20.668], [10.41, 7.289, 15.498], [9.802, 6.87, 21.661], [7.248, 7.583, 23.474], [5.973, 6.457, 22.522], [8.543, 0.94, 19.72], [9.916, 10.012, 21.407], [1.54, 3.392, 21.409], [2.017, 8.488, 23.362], [6.62, 1.722, 21.27], [7.301, 8.303, 14.974], [0.662, 6.763, 23.122], [1.759, 6.652, 21.424], [3.061, 1.242, 19.616], [6.302, 6.194, 19.141], [2.423, 4.701, 19.553], [1.928, 4.868, 23.432], [6.315, 9.117, 17.001], [7.73, 8.833, 20.029], [3.111, 10.216, 17.366], [9.34, 8.997, 15.598], [0.47, 0.438, 18.77], [8.756, 5.08, 21.663], [2.353, 6.934, 15.197], [3.494, 3.669, 18.055], [10.08, 3.851, 16.349], [1.253, 6.73, 19.289], [3.059, 5.013, 21.723], [0.548, 3.225, 23.103], [7.653, 4.433, 19.824], [8.418, 8.38, 22.068], [9.932, 1.26, 23.39], [3.875, 6.682, 16.641], [0.142, 3.09, 18.95], [9.271, 0.029, 16.99], [7.415, 10.173, 22.066], [6.456, 1.863, 17.713], [9.952, 5.051, 23.443], [8.325, 2.619, 17.695], [5.432, 8.228, 21.285], [7.404, 6.622, 21.004], [2.984, 8.238, 19.835], [3.978, 6.604, 22.784], [4.344, 10.361, 21.97], [4.426, 2.07, 16.956], [8.542, 1.905, 13.785], [9.276, 4.463, 18.327], [5.374, 3.0, 19.012], [4.932, 5.181, 17.716], [0.724, 10.11, 22.996], [0.198, 5.84, 17.716], [2.9, 1.034, 15.058], [10.074, 3.103, 14.578], [2.336, 3.813, 10.832], [0.827, 4.062, 12.891], [1.293, 8.053, 15.24], [7.028, 0.119, 13.129], [0.088, 1.537, 15.437], [0.907, 2.418, 13.371], [1.038, 5.612, 15.945], [10.276, 5.143, 20.082], [9.735, 4.151, 12.706], [4.868, 8.364, 15.576], [7.999, 4.728, 14.394], [0.926, 3.923, 19.998], [6.887, 4.901, 15.853], [8.144, 8.504, 17.394], [5.366, 2.477, 13.112], [1.345, 0.608, 14.273], [5.681, 6.089, 15.079]]}, "structure_after_r2SCAN": {"cell_angstrom": [10.5, 10.5, 29.0], "elements": "O O Si Si Si O O O Si O O Si O O Si O Si O Si Si O O O O O Si O Si O O O O Si O Si Si O O Si O O O O Si O O O O O O Si O O Si O O O O O O Si O Si O Si Si O O O Si Si O O O O O O O Hf O O Hf O Hf O Hf Hf O Hf O Hf Hf O O Hf O O O Hf O O O O O O Hf O O Hf O O Hf O O Hf O Hf O Hf O Hf Hf Hf O Hf O Hf O O O Hf O O O O O O O O O Hf O O Hf O O Ti Be Be Be O O O Ti O O O O Be Ti O O Ti O", "tags": "11100011100110011011101000011110000000100010011110101111001111101011100022111121112122111221121122212221122111211111211112212211121212112211111211111111111111111111", "positions_angstrom": [[5.713, 9.238, 10.902], [9.13, 0.452, 11.29], [0.917, 6.335, 11.265], [5.177, 0.056, 7.192], [10.236, 8.836, 7.578], [8.065, 0.122, 8.891], [6.607, 2.962, 15.908], [1.59, 10.106, 10.501], [8.214, 4.696, 12.839], [1.141, 4.42, 7.971], [4.697, 5.555, 6.011], [3.189, 0.94, 16.589], [9.518, 9.823, 13.676], [2.021, 5.082, 5.606], [1.091, 3.98, 6.405], [3.392, 8.237, 11.204], [5.952, 7.523, 14.404], [6.965, 6.523, 7.154], [8.978, 9.868, 10.068], [4.859, 5.024, 9.82], [1.417, 6.53, 9.74], [5.476, 10.496, 8.755], [7.863, 6.657, 9.521], [4.266, 1.364, 6.793], [8.49, 2.088, 7.162], [3.159, 6.142, 6.137], [2.283, 10.496, 5.821], [5.35, 0.22, 10.318], [1.58, 4.887, 11.774], [1.924, 2.409, 10.561], [5.107, 6.515, 10.415], [9.384, 10.019, 6.782], [2.674, 8.983, 6.335], [4.204, 9.258, 6.912], [2.622, 1.268, 6.805], [8.585, 3.684, 6.818], [8.774, 4.814, 7.999], [2.877, 6.382, 7.724], [2.347, 0.971, 10.005], [6.706, 0.15, 6.585], [2.934, 7.616, 5.453], [1.292, 8.655, 7.166], [1.102, 7.751, 12.013], [8.154, 0.487, 7.313], [1.854, 2.555, 6.226], [8.488, 8.574, 10.982], [3.188, 4.664, 9.686], [2.447, 6.934, 17.587], [5.085, 3.856, 10.881], [9.471, 7.399, 7.385], [6.027, 2.81, 11.688], [7.084, 4.106, 6.227], [7.772, 6.189, 12.233], [8.602, 0.345, 12.859], [6.274, 1.474, 10.79], [5.411, 7.575, 12.88], [10.009, 3.853, 5.972], [5.543, 4.683, 8.375], [2.222, 9.951, 12.929], [9.865, 6.16, 11.024], [8.477, 6.956, 10.982], [0.904, 4.528, 14.505], [2.064, 9.045, 11.648], [2.164, 1.002, 8.365], [4.942, 7.886, 11.364], [2.068, 5.464, 8.787], [2.932, 4.702, 16.412], [3.844, 0.707, 10.574], [7.392, 3.63, 11.926], [8.352, 6.4, 8.017], [6.032, 5.204, 6.901], [10.206, 9.215, 9.158], [9.545, 2.814, 21.803], [2.039, 9.675, 21.184], [2.117, 2.02, 17.219], [6.522, 0.284, 15.985], [5.521, 7.43, 17.975], [1.011, 9.456, 15.24], [3.481, 8.075, 21.632], [7.729, 5.363, 17.453], [6.208, -0.257, 18.508], [9.341, 9.335, 18.836], [10.123, 8.158, 23.447], [6.127, 3.177, 20.752], [2.069, 1.08, 23.109], [3.25, 1.038, 21.446], [6.574, 1.494, 14.387], [5.183, 5.175, 20.451], [10.378, 1.475, 17.38], [4.298, 2.857, 21.598], [8.856, 0.896, 21.598], [2.276, 9.595, 18.988], [0.413, 8.07, 19.099], [6.98, 4.231, 22.343], [6.222, 9.735, 20.578], [10.594, 7.182, 15.428], [9.936, 6.508, 21.561], [7.382, 7.221, 23.374], [6.107, 6.095, 22.422], [8.781, 0.568, 19.641], [10.05, 9.65, 21.307], [1.674, 3.03, 21.309], [2.15, 8.126, 23.262], [6.732, 1.365, 21.035], [7.394, 8.125, 14.844], [0.796, 6.401, 23.022], [1.893, 6.29, 21.324], [3.255, 0.792, 19.527], [6.483, 6.046, 19.124], [2.56, 4.372, 19.418], [2.062, 4.506, 23.332], [6.452, 8.915, 16.919], [7.802, 8.456, 19.881], [3.213, 9.963, 17.223], [9.43, 8.823, 15.46], [0.63, 0.026, 18.554], [8.889, 4.718, 21.563], [2.54, 6.904, 15.069], [3.63, 3.49, 17.85], [9.868, 3.455, 16.314], [1.374, 6.384, 19.201], [3.193, 4.651, 21.623], [0.681, 2.863, 23.003], [7.779, 4.136, 19.763], [8.552, 8.018, 21.969], [10.065, 0.898, 23.29], [4.036, 6.563, 16.541], [0.235, 2.746, 18.88], [9.304, -0.223, 16.888], [7.549, 9.811, 21.966], [6.523, 1.61, 17.665], [10.086, 4.689, 23.344], [8.364, 2.303, 17.8], [5.566, 7.866, 21.185], [7.561, 6.3, 20.936], [3.104, 7.844, 19.727], [4.111, 6.242, 22.684], [4.477, 9.999, 21.87], [4.524, 1.839, 16.841], [8.554, 1.799, 13.778], [9.356, 4.144, 18.266], [5.433, 2.819, 18.888], [5.183, 4.968, 17.453], [0.857, 9.748, 22.896], [0.354, 5.472, 17.577], [3.012, 0.909, 14.975], [10.101, 2.939, 14.59], [2.316, 3.792, 10.855], [0.818, 4.016, 12.96], [1.45, 7.998, 15.121], [7.024, 0.056, 13.071], [0.178, 1.341, 15.361], [0.966, 2.359, 13.32], [1.267, 5.628, 15.902], [10.427, 4.811, 19.976], [9.723, 4.154, 12.817], [4.982, 8.278, 15.51], [7.86, 4.705, 14.428], [1.053, 3.578, 19.894], [6.796, 4.763, 15.97], [8.26, 8.217, 17.267], [5.378, 2.428, 13.109], [1.455, 0.557, 14.176], [5.673, 5.994, 15.01]]}, "run_times": ["melt and quench of 2 cells with the learned potential PET-MAD, 64 runs (164 atoms): 2,217 to 6,527 s each on 4 vCPUs (AMD EPYC, Intel Xeon).", "r²SCAN relaxation, 128 runs (164 atoms): 104 to 839 s each on 16 vCPUs (AMD EPYC, Intel Xeon).", "HSE06 single point, 4 runs (164 atoms): 380 to 562 s each on 16 vCPUs (AMD EPYC)."]}